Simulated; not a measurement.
{"what": "Decomposition of AlHI2 in the gas", "formula": "AlHI2", "about": "The first step by which one uncharged molecule falls into two, in the gas, which competes with atomic layer deposition. Routes of several steps, chains of radicals, reactions between molecules and those on surfaces weren't searched, and any of them can be far faster. The molecule is a precursor, a co-reactant or a possible by-product of a cycle that deposits a conductor, and may never have been made. Formulas show which atoms are joined, and no multiple bonds.", "method": {"program": "The DFT code, in Gaussian basis sets, with all electrons and scalar relativity (X2C), but for the values that are marked as in plane waves.", "search": "The learned potential OrbMol-v2 searched each species' shapes, conformers and spins. It also ranked the breaking of every bond outside a ring, and the usual eliminations, in which an atom or group moves through a ring of up to six to another that then leaves. It sought the saddles of up to six with low products. DFT followed the loss of each ligand from a metal, and what the potential found likeliest of the rest. Retro-ene steps, those that break two bonds of a ring, and most within one alkyl group weren't searched.", "structures": "The lowest few forms of each low spin, and the saddles, were relaxed in PBE0-D3(BJ), which also gave the harmonic vibrations. That used x2c-TZVPPall on C and H, and the energies' basis on other atoms.", "energies": "Single points on those structures, each with a search for lower electronic states, in x2c-TZVPPall (quadruple zeta from K on) with added diffuse functions, and with no counterpoise correction. Open shells are unrestricted, and so is a singlet where that lowers it. Each species has the spin that is lowest in ωB97M-V, which is the main method, and a saddle has the molecule's. ωB97M(2) is a double hybrid, which can fail badly for a partly filled d shell.", "CCSD(T)": "On restricted Hartree–Fock orbitals, in x2c-TZVPPall, plus MP2's change on going to x2c-QZVPPall with added diffuse functions. Hf to Hg instead have cc-pwCVTZ-PP and cc-pwCVQZ-PP, with core potentials. The valence is correlated, with any shells just under it. It isn't extrapolated to a complete basis.", "plane_waves": "Four functionals that are used on metals' surfaces are shown for comparison, and enter no rate. They are PAW single points on the same structures and spins, with 10 Å or more between periodic images, and cutoffs centred on 510 or 570 eV. RPBE has no dispersion, and optB88-vdW is close kin to rev-vdW-DF2, so their agreement shows little.", "thermal_terms": "An ideal gas of rigid rotors with unscaled harmonic vibrations, in one conformer. The entropy of modes under about 100 cm⁻¹ is damped by Grimme's formula. All the methods share these terms, and the spin–orbit shift.", "charges_and_bond_orders": "Intrinsic charges come from the DFT code's own form of intrinsic atomic orbitals, and bond orders are Wiberg–Mayer indices in similar orbitals.", "rates": "A channel with a saddle has transition-state theory's rate, with no tunnelling. One without is a rough ceiling, as no path was calculated: the equilibrium constant, times the rate at which its products would rejoin at every collision of hard spheres 5 Å across. That ceiling and kT/h cap every channel. A barrier to rejoining, a change of spin or the need to line up can make the real rate lower by powers of ten. Each is then slowed to 100 Pa of N2 by Lindemann and Hinshelwood's formula, with strong collisions and harmonic states. They're forward rates alone, and an error of 10 kJ/mol changes one 8-fold at 300 °C. The shared entropies' error can be tenfold too, and isn't in the spread."}, "check_against_measurements": "A check on 9 measured activation energies (of β-hydride elimination from alkyls of B, Al and Ga, and of the decay of SiH4, Si2H6 and GeH4) missed its marks, as only 5 gave a saddle in PBE0. With ωB97M-V added for such saddles, 9 of the same cases give one, and ωB97M-V is off by a mean of 10 kJ/mol (6.3%), and most on Si2H6, whose saddle lies under its products. Its changes between like molecules are 83% off, and too few are clear for a verdict. On 36 measured main-group bond enthalpies (nearly all to H, halogens or alkyls, and none of them to Ga or In), ωB97M-V is off by a mean of 10 kJ/mol (3.1%), and passes the marks that were set beforehand. Against 5 measured rates of silanes' and aluminium alkyls' eliminations at high pressure, the rates were off by a mean factor of 18.1 in ωB97M-V, 19.8 in PBE0-D3(BJ) and 86.0 in r²SCAN-D4. As free-energy barriers, in ωB97M-V, 8 differences between them of over 0.2 eV (0.68 on average) were 29% off, and 100% had the right sign. So ωB97M-V missed our pass mark (tenfold, with differences under 50% off and 85% right in sign). No transition metal's rate was checked, nor the slowing at low pressure.", "searched": {"starts_of_the_molecule": 20, "channels_ranked_by_the_learned_potential": 4, "saddles_sought": 1, "saddles_that_it_found": 1}, "channels": [{"reaction": "AlHI2 → AlI + HI", "how": "H and I join and leave the same Al", "products_less_the_molecule": {"enthalpy_at_298_K_kJ_per_mol": {"ωB97M-V": 190.2, "PBE0-D3(BJ)": 203.8, "r²SCAN-D4": 217.5, "ωB97M(2)": 195.9, "CCSD(T)": 199.7}, "agreement": "They agree on its sign, and span 27 kJ/mol, or 14% of ωB97M-V's.", "the_same_in_plane_waves": {"rev-vdW-DF2": 181.3, "r²SCAN+rVV10": 218.9, "optB88-vdW": 185.0, "RPBE": 174.2}, "spin–orbit_shift_within_those_kJ_per_mol (self-consistent two-component PBE0's)": -0.4, "PBE0-D3(BJ)_entropy_at_298_K_and_1_bar_J_per_mol_K": 128}, "saddle": {"notes": "It's the lowest of 16 tries with the learned potential, refined in PBE0-D3(BJ). It was followed downhill to both sides in PBE0-D3(BJ).", "over_the_molecule": {"enthalpy_at_298_K_kJ_per_mol": {"ωB97M-V": 249.6, "PBE0-D3(BJ)": 225.5, "r²SCAN-D4": 222.6, "ωB97M(2)": 253.3, "CCSD(T)": 242.7}, "agreement": "They agree on its sign, and span 31 kJ/mol, or 12% of ωB97M-V's.", "the_same_in_plane_waves": {"rev-vdW-DF2": 194.8, "r²SCAN+rVV10": 222.3, "optB88-vdW": 198.6, "RPBE": 196.6}, "spin–orbit_shift_within_those_kJ_per_mol (self-consistent two-component PBE0's)": -1.6, "PBE0-D3(BJ)_entropy_at_298_K_and_1_bar_J_per_mol_K": 11}, "in_PBE0-D3(BJ)": {"imaginary_wavenumber_cm⁻¹": 712, "breaking": [{"bond": "Al–H", "length_Å": 1.686, "PBE0_order": 0.66}, {"bond": "Al–I", "length_Å": 2.955, "PBE0_order": 0.8}], "forming": [{"bond": "I–H", "length_Å": 2.01, "PBE0_order": 0.31}], "atoms_Å": "Al 0.000 0.000 0.000; H 1.317 -0.975 0.398; I -1.228 1.229 -1.769; I 2.324 -1.261 -1.318"}}, "forward_rate_at_300_°C": {"log10_per_s_in_100_Pa_of_N2": {"ωB97M-V": -10.8, "PBE0-D3(BJ)": -8.8, "r²SCAN-D4": -8.5, "ωB97M(2)": -11.1, "CCSD(T)": -10.2}, "in_ωB97M-V": {"at_high_pressure": {"log10_per_s": -9.2, "Arrhenius_energy_kJ_per_mol": 253, "log10_of_the_prefactor_per_s": 13.9}, "log10_of_the_share_of_10_Pa_of_this_reactant_that_this_step_alone_would_split_at_equilibrium": -3.3}}}, {"reaction": "AlHI2 → AlHI + I", "how": "a ligand leaves the metal", "products_less_the_molecule": {"enthalpy_at_298_K_kJ_per_mol": {"ωB97M-V": 332.2, "PBE0-D3(BJ)": 328.9, "r²SCAN-D4": 326.3, "ωB97M(2)": 340.0, "CCSD(T)": 338.3}, "agreement": "They agree on its sign, and span 14 kJ/mol, or 4% of ωB97M-V's.", "the_same_in_plane_waves": {"rev-vdW-DF2": 317.9, "r²SCAN+rVV10": 327.0, "optB88-vdW": 316.3, "RPBE": 298.6}, "spin–orbit_shift_within_those_kJ_per_mol (self-consistent two-component PBE0's)": -32.0, "PBE0-D3(BJ)_entropy_at_298_K_and_1_bar_J_per_mol_K": 133}, "ceiling_on_the_forward_rate_at_300_°C": {"log10_per_s_in_100_Pa_of_N2": {"ωB97M-V": -17.5, "PBE0-D3(BJ)": -17.2, "r²SCAN-D4": -17.0, "ωB97M(2)": -18.2, "CCSD(T)": -18.0}, "in_ωB97M-V": {"at_high_pressure": {"log10_per_s": -13.6, "Arrhenius_energy_kJ_per_mol": 331, "log10_of_the_prefactor_per_s": 16.6}, "log10_of_the_share_of_10_Pa_of_this_reactant_that_this_step_alone_would_split_at_equilibrium": -9.6}}}, {"reaction": "AlHI2 → AlI2 + H", "how": "a ligand leaves the metal", "products_less_the_molecule": {"enthalpy_at_298_K_kJ_per_mol": {"ωB97M-V": 337.9, "PBE0-D3(BJ)": 313.5, "r²SCAN-D4": 316.7, "ωB97M(2)": 336.0, "CCSD(T)": 336.8}, "agreement": "They agree on its sign, and span 24 kJ/mol, or 7% of ωB97M-V's.", "the_same_in_plane_waves": {"rev-vdW-DF2": 320.7, "r²SCAN+rVV10": 316.3, "optB88-vdW": 320.9, "RPBE": 300.6}, "spin–orbit_shift_within_those_kJ_per_mol (self-consistent two-component PBE0's)": -1.2, "PBE0-D3(BJ)_entropy_at_298_K_and_1_bar_J_per_mol_K": 115}, "ceiling_on_the_forward_rate_at_300_°C": {"log10_per_s_in_100_Pa_of_N2": {"ωB97M-V": -17.8, "PBE0-D3(BJ)": -15.7, "r²SCAN-D4": -16.0, "ωB97M(2)": -17.6, "CCSD(T)": -17.7}, "in_ωB97M-V": {"at_high_pressure": {"log10_per_s": -14.2, "Arrhenius_energy_kJ_per_mol": 337, "log10_of_the_prefactor_per_s": 16.6}, "log10_of_the_share_of_10_Pa_of_this_reactant_that_this_step_alone_would_split_at_equilibrium": -10.3}}}], "these_channels_together": {"conditions": "10 Pa of the vapour in 100 Pa of N2. In ωB97M-V at 300 °C the fastest is AlHI2 → AlI + HI, which has the rate of its saddle. It's for single molecules, with no oligomer counted.", "fastest_of_them_at_300_°C": "the same in every method", "log10_of_the_forward_rate_per_s": {"100 °C": {"ωB97M-V": -22.6, "PBE0-D3(BJ)": -19.4, "r²SCAN-D4": -19.0, "ωB97M(2)": -23.0, "CCSD(T)": -21.6}, "200 °C": {"ωB97M-V": -15.4, "PBE0-D3(BJ)": -12.9, "r²SCAN-D4": -12.6, "ωB97M(2)": -15.7, "CCSD(T)": -14.7}, "300 °C": {"ωB97M-V": -10.8, "PBE0-D3(BJ)": -8.8, "r²SCAN-D4": -8.5, "ωB97M(2)": -11.1, "CCSD(T)": -10.2}, "400 °C": {"ωB97M-V": -7.6, "PBE0-D3(BJ)": -5.9, "r²SCAN-D4": -5.7, "ωB97M(2)": -7.8, "CCSD(T)": -7.1}}, "spread_across_methods_in_powers_of_ten": {"100 °C": 4.1, "200 °C": 3.1, "300 °C": 2.5, "400 °C": 2.1}, "°C_at_which_the_forward_rate_reaches_0.01_per_s": {"ωB97M-V": 710, "PBE0-D3(BJ)": 615, "r²SCAN-D4": 605, "ωB97M(2)": 720, "CCSD(T)": 680}, "°C_at_which_AlHI2 → AlI + HI_alone_would_split_1%_of_10_Pa_of_its_reactant_at_equilibrium": {"ωB97M-V": 400, "PBE0-D3(BJ)": 445, "r²SCAN-D4": 495, "ωB97M(2)": 420, "CCSD(T)": 430}}, "species": [{"species": "AlHI2", "spin_in_ωB97M-V": "singlet", "in_PBE0-D3(BJ)": {"ligands": [{"ligand": "H", "count": 1, "distances_Å": {"Al–H": [1.568]}, "summed_bond_order": 0.88, "intrinsic_charge_e": -0.21}, {"ligand": "I", "count": 2, "distances_Å": {"Al–I": [2.459]}, "summed_bond_order": 1.13, "intrinsic_charge_e": -0.18}], "centre's_charge_e": {"intrinsic": 0.57, "Bader": 2.17}, "dipole_moment_D": 0.58, "highest_filled_level_eV": -7.81, "orbital_gap_eV": 5.89, "zero_point_energy_kJ_per_mol": 22.7, "entropy_at_298_K_J_per_mol_K": 326, "atoms_Å": "Al 0.000 0.000 0.000; H -0.079 -0.419 1.509; I -1.718 1.458 -0.985; I 1.841 -0.797 -1.423"}}, {"species": "AlI2", "spin_in_ωB97M-V": "doublet", "in_PBE0-D3(BJ)": {"ligands": [{"ligand": "I", "count": 2, "distances_Å": {"Al–I": [2.493]}, "summed_bond_order": 1.17, "intrinsic_charge_e": -0.17}], "centre's_charge_e": {"intrinsic": 0.34, "Bader": 1.42}, "atoms_Å": "Al 0.000 0.000 0.000; I 1.438 1.149 1.682; I 0.292 -2.440 -0.414"}}, {"species": "H", "spin_in_ωB97M-V": "doublet"}, {"species": "AlHI", "spin_in_ωB97M-V": "doublet", "in_PBE0-D3(BJ)": {"ligands": [{"ligand": "H", "count": 1, "distances_Å": {"Al–H": [1.602]}, "summed_bond_order": 0.91, "intrinsic_charge_e": -0.2}, {"ligand": "I", "count": 1, "distances_Å": {"Al–I": [2.496]}, "summed_bond_order": 1.2, "intrinsic_charge_e": -0.2}], "centre's_charge_e": {"intrinsic": 0.4, "Bader": 1.43}, "atoms_Å": "Al 0.000 0.000 0.000; H 0.360 0.779 1.353; I 0.754 -2.376 -0.129"}}, {"species": "I", "spin_in_ωB97M-V": "doublet"}, {"species": "AlI", "spin_in_ωB97M-V": "singlet", "in_PBE0-D3(BJ)": {"ligands": [{"ligand": "I", "count": 1, "distances_Å": {"Al–I": [2.556]}, "summed_bond_order": 1.24, "intrinsic_charge_e": -0.24}], "centre's_charge_e": {"intrinsic": 0.24, "Bader": 0.77}, "atoms_Å": "Al 0.000 0.000 0.000; I -1.262 1.997 -0.976"}}, {"species": "HI", "spin_in_ωB97M-V": "singlet", "in_PBE0-D3(BJ)": {"bond_lengths_Å": {"I–H": [1.61]}, "atoms_Å": "I 0.000 0.000 0.000; H -0.217 1.448 -0.671"}}], "relaxed_again_in_plane_waves": {"method": "From the same search, relaxed in rev-vdW-DF2 with the spin held, and with vibrations by finite differences. Its entropy is harmonic, at 1 bar, with softer modes raised to 50 cm⁻¹.", "species": [{"species": "AlHI2", "in_rev-vdW-DF2": {"spin": "singlet", "entropy_at_298_K_J_per_mol_K": 330, "wavenumbers_cm⁻¹_(imaginary_as_negative)": "74 287 389 396 598 1929"}}]}, "run_times": ["search over shapes, conformers and spins, with the learned potential OrbMol-v2, 5 runs (2 to 4 atoms): 9 to 15 s each on 4 vCPUs (AMD EPYC, Intel Xeon).", "rev-vdW-DF2 relaxations and vibrations in plane waves, in the DFT code (4 atoms): 470 s on 8 vCPUs (AMD EPYC).", "single points in four functionals in plane waves, in the DFT code, 9 runs (1 to 4 atoms): 49 to 297 s each on 8 vCPUs (AMD EPYC).", "PBE0-D3(BJ) relaxations and vibrations, in the DFT code, 7 runs (1 to 4 atoms): 3 to 340 s each on 4 vCPUs (AMD EPYC).", "single points in four functionals, with PBE0's charges and bond orders, in the DFT code, 8 runs (1 to 4 atoms): 4 to 79 s each on 4 vCPUs (AMD EPYC).", "survey of the ways to fall apart, with the learned potential OrbMol-v2 (4 atoms): 16 s on 4 vCPUs (Intel Xeon).", "PBE0 single points without and with spin–orbit coupling, in the DFT code, 8 runs (1 to 4 atoms): 4 to 26 s each on 4 vCPUs (AMD EPYC).", "CCSD(T) in a triple-zeta basis, and MP2 in a quadruple-zeta one, in the DFT code, 3 runs (3 to 4 atoms): 10 to 20 s each on 8 vCPUs (AMD EPYC).", "CCSD(T) in a triple-zeta basis, and MP2 in a quadruple-zeta one, in the DFT code, 5 runs (1 to 3 atoms): 2 to 15 s each on 4 vCPUs (AMD EPYC).", "search for a saddle point, with the learned potential OrbMol-v2 (4 atoms): 45 s on 4 vCPUs (AMD EPYC).", "PBE0-D3(BJ) saddle search and vibrations, in the DFT code (4 atoms): 261 s on 4 vCPUs (AMD EPYC)."]}